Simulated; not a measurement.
{"formula": "La2Pt6ZnP", "space_group": "Pmmn", "property": "optical response and colour of a metal", "method": {"name": "r²SCAN", "program": "dft", "known_error": "In our tests on 21 metals, its reflectance near 633 nm missed the measured one by 4 percentage points in the median, but by 19 to 28 in copper, TiN and AuAl₂, and in an earlier test by 38 in VN."}, "notes": ["The spectrum is that of independent particles, without local fields or spin–orbit coupling. The free electrons' damping isn't calculated, but taken as 0.1 eV. The transitions between bands are smeared by 0.1 eV, and their lifetimes, which would smooth peaks and dips, are left out.", "A reflectance is a flat surface's at normal incidence, and the colour is that of its mirror reflection in daylight. They and ε are means over polarisations. The film is free-standing and has that mean ε, and the sunlight is AM1.5G. The sphere is far smaller than the wavelength, and a value for a range is a mean over photon energy.", "r²SCAN misplaces the f levels of La, so the transitions from or to them are unreliable.", "The lowest plasmon is taken as the first energy at which ε₁ rises through zero with an ε₂ under 2, or under 5 if that zero is sharp. The strongest peak of energy loss can lie far higher. Over 8 eV ε₁ often grazes zero, so the plasmon can be many eV wide, and another zero could have counted. Its energy hasn't been tested against measurement."], "structure": {"origin_choice": 2, "cell": {"a": 5.554, "b": 8.685, "c": 8.177}, "sites": [["La", "4e", 0.25, 0.5137, 0.2242], ["Pt", "4e", 0.25, 0.5025, 0.6122], ["Pt", "4f", 0.0021, 0.25, 0.0374], ["Pt", "4f", 0.0035, 0.25, 0.5114], ["Zn", "2a", 0.25, 0.25, 0.7804], ["P", "2b", 0.25, 0.75, 0.7334]], "relaxed_in": "r²SCAN", "starting_structure": "a calculated one from the Alexandria database"}, "values": {"unscreened_plasma_energy_of_free_electrons_eV": 3.06, "least_unscreened_plasma_energy_over_polarisations_eV": 2.81, "polarisation_of_plasmon_and_onset": "along c", "lowest_plasmon_eV": 11.65, "interband_onset_eV": null, "reflectance_percent": {"450 nm": 49, "550 nm": 51, "633 nm": 52, "650 nm": 52}, "permittivity_at_633_nm": {"ε1": 1.2, "ε2": 19}, "interband_ε2": {"0.5 eV": 77, "0.75 eV": 54, "1 eV": 28, "1.25 eV": 21, "1.5 eV": 21, "2 eV": 19, "3 eV": 11, "5 eV": 7.7}, "colour_CIELAB": {"L*": 77, "a*": 0, "b*": 3, "C*": 3}, "sunlight_absorbed_by_an_opaque_piece_percent": 43, "daylight_through_a_10_nm_film_percent": 25, "width_of_hyperbolic_range_eV": 0.0, "absorption_of_a_small_sphere_in_water_um2_per_um3": {"400 to 700 nm": 17, "700 to 1350 nm": 6.2}, "mean_interband_ε2_from_800_to_2500_nm": 38}, "ground_state": {"method": "r²SCAN", "program": "dft", "energy_above_hull_meV_per_atom": 68, "magnetic_order": "none"}, "notes_on_the_results": {"notes": ["The free electrons' plasma energy is 3.06 eV (3.1 along a, 2.8 along b and 3.3 along c). The plasmon is given for light polarised along c, where the crystal conducts best. That polarisation's ε₁ first rises through zero at 2.27 eV, but with an ε₂ of 14 that is too damped to count as a plasmon. The lowest zero that is sharp, or has little loss, is the plasmon at 11.65 eV.", "For light polarised along c, the ε₂ of the transitions between bands is already over 1 at 0.3 eV, the lowest energy that is looked at, so no onset is given. A clear window, in which it stays under 1 just above the plasmon, is looked for only where the plasmon lies under 5 eV.", "At 633 nm, by axis, ε is 4.6 + 23i along a, −0.34 + 18i along b and −0.59 + 16i along c.", "The absorption of a small sphere of it in water has no strong, clear peak between 0.5 and 5 eV, but rises to 65 μm² per μm³ by 5 eV. The sphere's plasmon needs ε₁ near −3.5 and a small ε₂.", "From 2.73 eV to 4.64 eV, ε₁ is negative for one polarisation and positive for another, and that is the widest of several such stretches. But to count as hyperbolic it has to be larger in size than ε₂ in both, and no such range is 0.05 eV wide. Within that stretch it comes nearest at 3.92 eV, where ε is −2.9 + 9.9i along a, 3.1 + 10i along b and 1.5 + 10i along c."]}, "run_times": {"this_property": ["r²SCAN single point with independent-particle optics (20 atoms, 160 k-points, 80-point k-mesh for the optics, 369 bands, k·p interpolation between the k-points): 3.3 min on 16 vCPUs (Intel Xeon)."]}}